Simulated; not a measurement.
{"formula": "Sn2TeS6", "space_group": "P-31m", "property": "band gap under pressure", "method": {"name": "r²SCAN+rVV10, from cells of slightly less and more volume with the shape and atoms relaxed, at 0 K", "program": "dft", "known_error": "In our tests of r²SCAN on nine mostly stiff crystals without moments, the gap's dE/d ln V was on average 1.0 eV from the measured one and its dE/dP 7 meV per GPa, though a soft crystal's error per GPa can be many times that."}, "notes": ["Its molecules, chains or layers are only weakly bound to one another, so the modulus, and any slope per GPa, is rough.", "The slopes leave out spin–orbit coupling, which can change them.", "The remaining notes are on the crystal's structure and ground state.", "Without spin–orbit coupling, a narrow gap in r²SCAN+rVV10 of a compound of Sb, Te, Hg or Tl can be too wide as well as too narrow."], "values": {"gap_slope_with_pressure_meV_per_GPa": -165, "gap_slope_with_log_volume_eV": 4.04, "least_direct_gap_slope_with_log_volume_eV": 2.68, "hydrostatic_bulk_modulus_GPa": 24.5}, "structure": {"cell": {"a": 6.427, "c": 5.988}, "sites": [["Sn", "2c", "1/3", "2/3", 0], ["Te", "1a", 0, 0, 0], ["S", "6k", 0.3456, 0, 0.2485]], "relaxed_in": "r²SCAN+rVV10", "starting_structure": "a calculated one from the Alexandria database"}, "ground_state": {"method": "r²SCAN+rVV10", "program": "dft", "energy_above_hull_meV_per_atom": 38, "band_gap_eV": 0.97, "band_gap_with_spin_orbit_eV": 0.96, "magnetic_order": "none"}, "notes_on_the_results": {"notes": ["With 2% less and more volume (steps of 0.02 in ln V), and the shape and atoms relaxed, the pressure changes by +0.54 and −0.44 GPa, which is a bulk modulus of 24.5 GPa. Each 1% of volume changes a by 0.10% and c by 0.80%.", "The r²SCAN+rVV10 gap changes by −84 meV when squeezed and by +77 meV when stretched, so dE/d ln V is 4.04 eV and dE/dP is −164.9 meV per GPa.", "The least direct gap changes by −57 meV when squeezed and by +50 meV when stretched, so its dE/d ln V is 2.68 eV and its dE/dP is −109.5 meV per GPa."]}, "run_times": {"this_property": ["r²SCAN+rVV10 relaxation in a fixed cell, 5 runs (9 atoms, 252 k-points): from 6 s (1 step) to 9 s (3 steps) on 16 vCPUs (AMD EPYC), summing to 37 s.", "r²SCAN+rVV10 single point with band energies, 3 runs (9 atoms, bands at 21 k-points): from 7 s (4×4×4 k-mesh) to 9 s (150 k-points) on 4 vCPUs (AMD EPYC), summing to 24 s.", "Together these used 11 vCPU-minutes."]}}